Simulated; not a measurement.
{"formula": "Cu2HgSiTe4", "space_group": "I-42m", "property": "surface energy and band edges", "of": {"face": "(0 0 1)", "termination": "half a plane of Cu, with 2 Te at 1.35 Å beneath it as cut"}, "method": {"name": "r²SCAN+rVV10 on a slab, with HSE06 for the band edges that are marked so", "program": "dft", "known_error": "In our tests on ten faces, ionisation energies were on average 0.4 eV off in HSE06 and 0.8 in r²SCAN, and up to 1.1 and 1.7 too low (MgO), and seven faces' affinities 0.3 and 0.4 eV off on average, and up to 0.9 and 1.2; the surface energy is untested."}, "notes": ["The cut leaves half of one plane on each side, and a face that ends in a whole plane can have very different values.", "The cut breaks 10.7 Cu–Te (2.56 Å) bonds per nm², for the two new faces together.", "The slab is bare and stoichiometric. A learned potential (PET-OMat) chose its cut and starting positions, from which r²SCAN+rVV10 relaxed it, with its middle held. A reconstruction may have been missed.", "The remaining notes are on the crystal's structure and ground state.", "The ground state's two gaps alone don't show whether spin–orbit coupling has inverted the bands.", "r²SCAN+rVV10 puts Cu's and Ag's filled d levels too high, so such a compound's gap is typically 0.6 to 1.1 eV too narrow, and can close.", "With spin–orbit coupling a gap in r²SCAN+rVV10 is usually too narrow, unless the bands are inverted, so it needn't be nearer the real one than the gap without."], "caution": "Some of these results are doubtful; see the notes after them.", "values": {"surface_energy_J_per_m2": 0.45, "ionisation_energy_eV": 4.55, "electron_affinity_eV": 4.25, "ionisation_energy_hse06_eV": 4.86, "electron_affinity_hse06_eV": 4.02, "gap_at_face_eV": 0.3, "tensile_surface_stress_averaged_over_directions_N_per_m": 0.1, "outer_atoms_move_out_from_slab_middle_A": {"Cu": -1.26}}, "structure": {"cell": {"a": 6.117, "c": 11.78}, "sites": [["Cu", "4d", 0, 0.5, 0.25], ["Hg", "2a", 0, 0, 0], ["Si", "2b", 0, 0, 0.5], ["Te", "8i", 0.2295, 0.2295, 0.3646]], "relaxed_in": "r²SCAN+rVV10", "starting_structure": "a calculated one from the Materials Project", "slab": {"atoms": 32, "thickness_A": 23.6, "surface_cell": {"a": 6.12, "b": 6.12, "gamma": 90.0}}}, "ground_state": {"method": "r²SCAN+rVV10", "program": "dft", "energy_above_hull_meV_per_atom": 0, "magnetic_order": "none"}, "notes_on_the_results": {"notes": ["Relaxing moves Cu atoms by up to 1.3 Å, so the values are of a face that has rearranged, and may no longer end as it was cut.", "The values leave out spin–orbit coupling, which takes the crystal's gap from 0.30 to 0.14 eV, and can move both band edges. If it inverts the bands, the real face may have states that cross the gap."]}, "run_times": {"this_property": ["The learned potential PET-OMat, first guess at the structure, which DFT may not use (8 atoms): 10 s on 4 vCPUs (Intel Xeon).", "The learned potential PET-OMat, screening and relaxations of candidate slabs, 3 runs (at most 128 atoms): from 42 s (1 face) to 3.0 min (12 faces) on 16 vCPUs (Intel Xeon), summing to 4.6 min.", "r²SCAN+rVV10 relaxation in a fixed cell, 11 runs (cell with vacuum): from 1.9 min (24 atoms, 16 k-points, 5 steps) to 24 min (64 atoms, 8 k-points, 5 steps) on 16 vCPUs, summing to 93 min.", "r²SCAN+rVV10 single point, 22 runs: from 25 s (16 atoms, 84 k-points) to 8.9 min (64 atoms, 12 k-points, cell with vacuum) on 16 vCPUs, summing to 67 min.", "r²SCAN+rVV10 single point, 6 runs: from 14 s (8 atoms, 128 k-points) to 2.4 min (24 atoms, 9 k-points, cell with vacuum) on 4 vCPUs (AMD EPYC), summing to 5.5 min.", "r²SCAN+rVV10 single point (64 atoms, 40 k-points, cell with vacuum): 13 min on 32 vCPUs (AMD EPYC).", "r²SCAN+rVV10 single point with band energies, 4 runs (cell with vacuum): from 2.3 min (32 atoms, 25 k-points, bands at 16 k-points) to 30 min (64 atoms, 12 k-points, bands at 17 k-points) on 16 vCPUs, summing to 52 min.", "r²SCAN+rVV10 single point with band energies, 2 runs (8 atoms, bands at 1 k-point): 10 s (75 k-points) and 12 s (5×5×5 k-mesh) on 4 vCPUs (AMD EPYC).", "HSE06 single point with band energies, 2 runs (8 atoms, 75 k-points): 67 s (bands at 3 k-points) and 76 s (bands at 1 k-point) on 16 vCPUs.", "HSE06 single point, 4 runs: from 36 s (8 atoms, 75 k-points) to 17 min (24 atoms, 9 k-points, cell with vacuum) on 16 vCPUs (AMD EPYC), summing to 31 min.", "HSE06 single point, 2 runs (48 atoms, 6 k-points, cell with vacuum): 38 min to 3.4 h each on 32 vCPUs (AMD EPYC).", "Together these used 203 vCPU-hours.", "These runs were for 6 cuts of its faces together."]}}